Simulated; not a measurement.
{"material": "Rh(111) on OsO₂(110) (rutile structure)", "family": "metal films on metallic oxides", "design": {"metal": "Rh(111)", "substrate": "OsO2(110)"}, "interface": "Rh(111) on OsO₂(110) (rutile structure)", "metal_structure": "fcc", "model": "A clean film on a clean face, at 0 K. It is strained to a common cell with at least six of its atoms to a layer, and never to a smaller one or a multiple of that, even where the two lattices match, so it usually meets the face at many different sites. The work of adhesion is the work to part them, or twice the metal's surface energy if that is less. The contact angle follows from it by the Young–Dupré equation.", "method": "r²SCAN+rVV10 with PAW at 450 eV, in the DFT code. The learned potential PET-MAD searched for the face's reconstruction and the film's placing, and DFT relaxed the lowest that it found, with the ceramic's lower half held and the film's outer layers rigid. There is no dipole correction. Each material's crystal and surface energy, and an insulator's band edges, were calculated once beforehand, and aren't among this design's timed runs.", "check_against_measurements": {"summary": "No measurement of wetting was found for these crystals, so the values are unchecked. On insulating oxides and halides, the same method's changes were 0.73 J/m² off, against 0.84 for predicting none.", "properties": {}}, "caution": "Some of these results are doubtful; see the notes after them.", "work_of_adhesion_J_per_m2": 2.43, "work_to_part_J_per_m2": 2.43, "work_to_part_before_sides_relax_J_per_m2": 3.26, "work_to_part_by_PET_MAD_J_per_m2": 1.64, "given_back_as_sides_relax_J_per_m2": {"film": 0.13, "ceramic": 0.7}, "contact_angle_degrees": 95, "metal_surface_energy_J_per_m2": 2.67, "ceramic_surface_energy_mean_of_both_faces_J_per_m2": 2.04, "first_layer_above_highest_ceramic_atom_angstrom": 1.56, "first_layer_to_nearest_ceramic_atom": {"Rh–O": {"least_angstrom": 1.99, "mean_angstrom": 2.39, "film_atoms": 10, "film_atoms_near_the_least": 5, "near_means_within_angstrom": 0.35}, "Rh–Os": {"least_angstrom": 2.66, "mean_angstrom": 2.9, "film_atoms": 10, "film_atoms_near_the_least": 7, "near_means_within_angstrom": 0.35}}, "in_the_top_angstrom_of_a_cell_of_the_bare_face": "1 O", "area_angstrom2": 60.3, "film_principal_strains": [0.0051, -0.0349], "angle_as_laid_between_film_shortest_in_plane_bond_and_face_shortest_repeat_degrees": 13.9, "k_mesh": [4, 3, 1], "crystals": ["OsO₂ is indexed in P42/mnm, with a = 4.453 Å, c = 3.190 Å, as DFT relaxed it. It started from the Crystallography Open Database's entry 9007542, which PET-MAD relaxed first."], "structure_relaxed_by_PET_MAD": {"cell_angstrom": [[-6.298, 3.19, 0.0], [-6.298, -6.381, 0.0], [0.0, 0.0, 27.796]], "elements": ["O", "O", "O", "Os", "Os", "Os", "Os", "Os", "Os", "O", "O", "O", "O", "O", "O", "O", "O", "O", "O", "O", "O", "Os", "Os", "Os", "Os", "Os", "Os", "O", "O", "O", "O", "O", "O", "O", "O", "O", "O", "O", "O", "Os", "Os", "Os", "Os", "Os", "Os", "O", "O", "O", "O", "O", "O", "O", "O", "O", "Rh", "Rh", "Rh", "Rh", "Rh", "Rh", "Rh", "Rh", "Rh", "Rh", "Rh", "Rh", "Rh", "Rh", "Rh", "Rh", "Rh", "Rh", "Rh", "Rh", "Rh", "Rh", "Rh", "Rh", "Rh", "Rh", "Rh", "Rh", "Rh", "Rh", "Rh", "Rh", "Rh", "Rh", "Rh", "Rh", "Rh", "Rh", "Rh", "Rh"], "positions_angstrom": [[-9.45, -3.189, 5.5], [-3.152, 0.001, 5.5], [-3.152, -3.189, 5.5], [-6.301, -3.189, 6.724], [-0.003, 0.001, 6.724], [-6.301, 0.001, 6.724], [-9.45, -1.594, 6.574], [-3.152, 1.596, 6.574], [-3.152, -1.594, 6.574], [-5.106, -4.784, 6.613], [-5.106, 1.596, 6.613], [-5.106, -1.594, 6.613], [-7.496, -1.594, 6.614], [-7.496, -4.784, 6.614], [-7.496, 1.596, 6.614], [-9.449, -3.189, 7.866], [-3.151, 0.001, 7.866], [-3.151, -3.189, 7.866], [-6.298, -3.19, 8.607], [-0.0, 0.0, 8.607], [-6.298, 0.0, 8.607], [-9.447, -3.19, 9.802], [-3.149, 0.0, 9.802], [-3.149, -3.19, 9.802], [-6.298, -1.595, 9.802], [-6.298, -4.786, 9.802], [-6.298, 1.595, 9.802], [-8.239, -1.595, 9.802], [-8.239, -4.786, 9.802], [-1.941, -1.595, 9.802], [-10.654, -1.595, 9.802], [-4.356, 1.595, 9.802], [-4.356, -1.595, 9.802], [-6.289, -3.182, 11.079], [-0.005, -0.004, 11.055], [-6.294, -0.002, 11.076], [-9.427, -3.185, 11.686], [-3.158, -0.041, 11.739], [-3.132, -3.153, 11.732], [-6.319, -3.208, 13.137], [0.006, 0.026, 13.096], [-6.278, 0.018, 13.132], [-9.433, -1.601, 12.859], [-3.154, 1.605, 12.848], [-3.148, -1.594, 13.021], [-5.073, -4.783, 12.934], [-5.092, 1.633, 12.948], [-5.104, -1.6, 13.088], [-7.49, -1.591, 12.994], [-7.52, -4.795, 12.929], [-7.489, 1.611, 13.047], [-9.386, -3.212, 14.058], [-3.286, 0.122, 14.123], [-3.137, -3.301, 14.049], [-11.134, -6.094, 15.564], [-13.581, -6.728, 15.626], [-14.218, -9.325, 15.583], [-15.47, -4.841, 15.859], [-16.129, -7.332, 15.844], [-10.482, -3.495, 15.78], [-18.056, -5.484, 15.698], [-18.665, -8.025, 15.435], [-12.966, -4.15, 15.607], [-14.857, -2.335, 15.825], [-10.054, -5.008, 17.945], [-12.541, -5.684, 17.839], [-13.195, -8.235, 17.875], [-14.44, -3.757, 17.966], [-15.063, -6.294, 17.972], [-15.715, -8.835, 17.936], [-16.985, -4.373, 17.931], [-17.62, -6.936, 17.917], [-11.942, -3.116, 17.858], [-20.11, -7.588, 17.873], [-8.985, -3.934, 20.109], [-11.504, -4.572, 20.109], [-12.134, -7.124, 20.109], [-13.394, -2.658, 20.109], [-14.023, -5.21, 20.109], [-14.653, -7.762, 20.109], [-15.913, -3.296, 20.109], [-16.542, -5.848, 20.109], [-17.172, -8.4, 20.109], [-19.062, -6.486, 20.109], [-11.084, -6.061, 22.296], [-13.604, -6.699, 22.296], [-14.233, -9.251, 22.296], [-15.493, -4.785, 22.296], [-16.123, -7.337, 22.296], [-10.455, -3.508, 22.296], [-18.012, -5.423, 22.296], [-18.642, -7.975, 22.296], [-12.974, -4.147, 22.296], [-14.863, -2.232, 22.296]]}, "structure_relaxed_by_DFT": {"cell_angstrom": [[-6.298, 3.19, 0.0], [-6.298, -6.381, 0.0], [0.0, 0.0, 27.796]], "elements": ["O", "O", "O", "Os", "Os", "Os", "Os", "Os", "Os", "O", "O", "O", "O", "O", "O", "O", "O", "O", "O", "O", "O", "Os", "Os", "Os", "Os", "Os", "Os", "O", "O", "O", "O", "O", "O", "O", "O", "O", "O", "O", "O", "Os", "Os", "Os", "Os", "Os", "Os", "O", "O", "O", "O", "O", "O", "O", "O", "O", "Rh", "Rh", "Rh", "Rh", "Rh", "Rh", "Rh", "Rh", "Rh", "Rh", "Rh", "Rh", "Rh", "Rh", "Rh", "Rh", "Rh", "Rh", "Rh", "Rh", "Rh", "Rh", "Rh", "Rh", "Rh", "Rh", "Rh", "Rh", "Rh", "Rh", "Rh", "Rh", "Rh", "Rh", "Rh", "Rh", "Rh", "Rh", "Rh", "Rh"], "positions_angstrom": [[-9.45, -3.189, 5.5], [-3.152, 0.001, 5.5], [-3.152, -3.189, 5.5], [-6.301, -3.189, 6.724], [-0.003, 0.001, 6.724], [-6.301, 0.001, 6.724], [-9.45, -1.594, 6.574], [-3.152, 1.596, 6.574], [-3.152, -1.594, 6.574], [-5.106, -4.784, 6.613], [-5.106, 1.596, 6.613], [-5.106, -1.594, 6.613], [-7.496, -1.594, 6.614], [-7.496, -4.784, 6.614], [-7.496, 1.596, 6.614], [-9.449, -3.189, 7.866], [-3.151, 0.001, 7.866], [-3.151, -3.189, 7.866], [-6.298, -3.19, 8.607], [-0.0, 0.0, 8.607], [-6.298, 0.0, 8.607], [-9.447, -3.19, 9.802], [-3.149, 0.0, 9.802], [-3.149, -3.19, 9.802], [-6.298, -1.595, 9.802], [-6.298, -4.786, 9.802], [-6.298, 1.595, 9.802], [-8.239, -1.595, 9.802], [-8.239, -4.786, 9.802], [-1.941, -1.595, 9.802], [-10.654, -1.595, 9.802], [-4.356, 1.595, 9.802], [-4.356, -1.595, 9.802], [-6.3, -3.184, 11.056], [-0.004, -0.007, 11.035], [-6.298, -0.004, 11.04], [-9.426, -3.19, 11.668], [-3.156, -0.04, 11.711], [-3.124, -3.147, 11.699], [-6.313, -3.214, 13.18], [0.009, 0.028, 13.12], [-6.283, 0.015, 13.098], [-9.431, -1.598, 12.817], [-3.153, 1.604, 12.829], [-3.148, -1.588, 12.954], [-5.065, -4.776, 12.89], [-5.087, 1.625, 12.927], [-5.097, -1.588, 13.055], [-7.496, -1.598, 12.978], [-7.523, -4.8, 12.928], [-7.495, 1.603, 12.992], [-9.398, -3.196, 14.005], [-3.275, 0.102, 14.083], [-3.19, -3.276, 13.985], [-11.132, -6.081, 15.552], [-13.564, -6.696, 15.601], [-14.239, -9.288, 15.587], [-15.468, -4.84, 15.757], [-16.104, -7.314, 15.752], [-10.483, -3.473, 15.712], [-18.063, -5.473, 15.637], [-18.67, -8.006, 15.473], [-12.956, -4.139, 15.568], [-14.874, -2.32, 15.75], [-10.033, -5.01, 17.878], [-12.54, -5.669, 17.805], [-13.183, -8.23, 17.832], [-14.438, -3.756, 17.891], [-15.063, -6.293, 17.892], [-15.702, -8.837, 17.854], [-16.971, -4.373, 17.86], [-17.604, -6.924, 17.85], [-11.93, -3.106, 17.815], [-20.108, -7.584, 17.82], [-8.979, -3.931, 20.03], [-11.498, -4.57, 20.03], [-12.128, -7.122, 20.03], [-13.387, -2.655, 20.03], [-14.017, -5.208, 20.03], [-14.647, -7.76, 20.03], [-15.906, -3.293, 20.03], [-16.536, -5.846, 20.03], [-17.166, -8.398, 20.03], [-19.055, -6.484, 20.03], [-11.078, -6.058, 22.217], [-13.597, -6.696, 22.217], [-14.227, -9.249, 22.217], [-15.486, -4.782, 22.217], [-16.116, -7.334, 22.217], [-10.448, -3.506, 22.217], [-18.006, -5.42, 22.217], [-18.635, -7.972, 22.217], [-12.967, -4.144, 22.217], [-14.857, -2.23, 22.217]]}, "notes_on_the_results": {"known_limit": "There is no Hubbard U, and no spin unless the metal is a magnet, so the oxide's metal ions at the cut face may be poorly described. "}, "run_times": ["search of a film's placings with PET-MAD (94 atoms): 68 s on 16 vCPUs (AMD EPYC).", "r²SCAN+rVV10 relaxation of a slab, 5 runs (40 to 94 atoms): 32 to 242 s each on 16 vCPUs (AMD EPYC, Intel Xeon)."]}